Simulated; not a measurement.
{"formula": "ZrSn3F10", "space_group": "Cmcm", "property": "electric field gradients and quadrupole couplings", "method": {"name": "r²SCAN", "program": "dft", "known_error": "In our tests on 74 crystals, 83 quadrupole couplings of various elements lay typically 10% from the measured ones, and within 25% four times in five, though small ones can be far off."}, "notes": ["The gradients are for atoms at rest. Vzz is the tensor's principal value of largest size. A coupling is the size of eQVzz/h, for the isotope's tabulated quadrupole moment Q (Stone, IAEA, INDC(NDS)-0833, 2021). A site's number counts its element's sites in the structure's order.", "Spin–orbit coupling is left out, which can move the gradients at and beside Sn. In our tests it moved some heavy elements' by next to nothing, and Bi's in Bi₂Se₃ by over half.", "The remaining notes are on the crystal's structure and ground state.", "The gap of a halide in r²SCAN is typically 25 to 35% too narrow, by our tests."], "caution": "Some of these results are doubtful; see the notes after them.", "structure": {"cell": {"a": 11.414, "b": 12.506, "c": 5.846}, "sites": [["Zr", "4c", 0, 0.1822, 0.25], ["Sn", "4c", 0, 0.6359, 0.25], ["Sn", "8g", 0.2173, 0.9127, 0.25], ["F", "8e", 0.3292, 0, 0], ["F", "8f", 0, 0.1008, 0.5426], ["F", "8g", 0.1582, 0.0861, 0.25], ["F", "16h", 0.109, 0.2804, 0.0284]], "relaxed_in": "r²SCAN", "starting_structure": "a guess, made by putting other elements into another crystal's structure, and relaxing or resizing it with learned potentials"}, "values": {"sites": {"Zr": {"Vzz_1e21_V_per_m2": -13.5, "asymmetry": 0.19, "Vzz_axis": "along c", "isotope": "91Zr", "quadrupole_coupling_size_MHz": 57.6, "highest_NQR_line_MHz": 17.2}, "Sn1": {"Vzz_1e21_V_per_m2": 5.42, "asymmetry": 0.0}, "Sn2": {"Vzz_1e21_V_per_m2": -14.2, "asymmetry": 0.24}, "F1": {"Vzz_1e21_V_per_m2": -6.06, "asymmetry": 0.81}, "F2": {"Vzz_1e21_V_per_m2": 4.38, "asymmetry": 0.8}, "F3": {"Vzz_1e21_V_per_m2": 8.23, "asymmetry": 0.08}, "F4": {"Vzz_1e21_V_per_m2": 5.25, "asymmetry": 0.56}}}, "ground_state": {"method": "r²SCAN", "program": "dft", "energy_above_hull_meV_per_atom": 68, "magnetic_order": "none"}, "notes_on_the_results": {"notes": ["Where the asymmetry is near 1, Vzz's sign and axis say little."]}, "run_times": {"this_property": ["r²SCAN single point with electric field gradients (28 atoms, 120 k-points): 11 s on 16 vCPUs (AMD EPYC)."]}}